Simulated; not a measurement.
{"formula": "LaCuZnP2", "space_group": "P3m1", "property": "band gap under pressure", "method": {"name": "r²SCAN, from cells of slightly less and more volume with the shape and atoms relaxed, at 0 K", "program": "dft", "known_error": "In our tests of r²SCAN on nine mostly stiff crystals without moments, the gap's dE/d ln V was on average 1.0 eV from the measured one and its dE/dP 7 meV per GPa, though a soft crystal's error per GPa can be many times that."}, "caution": "Some of these results are doubtful; see the notes after them.", "values": {"gap_slope_with_pressure_meV_per_GPa": -27.4, "gap_slope_with_log_volume_eV": 2.48, "least_direct_gap_slope_with_log_volume_eV": null, "hydrostatic_bulk_modulus_GPa": 90.2}, "structure": {"cell": {"a": 4.055, "c": 6.789}, "sites": [["La", "1a", 0, 0, 0], ["Cu", "1b", "1/3", "2/3", 0.349], ["Zn", "1c", "2/3", "1/3", 0.6084], ["P", "1b", "1/3", "2/3", 0.7153], ["P", "1c", "2/3", "1/3", 0.2556]], "relaxed_in": "r²SCAN", "starting_structure": "a calculated one from the Alexandria database"}, "ground_state": {"method": "r²SCAN", "program": "dft", "energy_above_hull_meV_per_atom": 0, "band_gap_eV": 0.26, "magnetic_order": "none"}, "notes_on_the_results": {"notes": ["With 1% less and more volume (steps of 0.01 in ln V), and the shape and atoms relaxed, the pressure changes by +0.92 and −0.88 GPa, which is a bulk modulus of 90.2 GPa. Each 1% of volume changes a by 0.35% and c by 0.30%.", "The r²SCAN gap changes by −26 meV when squeezed and by +24 meV when stretched, so dE/d ln V is 2.48 eV and dE/dP is −27.4 meV per GPa.", "The least direct gap changes by −9 meV when squeezed and by +5 meV when stretched. Those make no single slope. The squeezed side alone gives a dE/d ln V of 0.90 eV and the stretched side 0.48, and neither counts as a result.", "The remaining notes are on the crystal's structure and ground state.", "In r²SCAN, a gap as narrow as this crystal's is often half the real one, or less."]}, "run_times": {"this_property": ["r²SCAN relaxation in a fixed cell, 5 runs (5 atoms, 450 k-points): from 13 s (2 steps) to 28 s (4 steps) on 4 vCPUs (AMD EPYC), summing to 92 s.", "r²SCAN single point with band energies, 3 runs (5 atoms, 288 k-points, bands at 174 k-points): 14 s each on 4 vCPUs (AMD EPYC), summing to 42 s.", "Together these used 8.9 vCPU-minutes."]}}